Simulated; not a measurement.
{"material": "Hf0.25Zr0.75O2 with Mg on 6.25% of the cation sites and compensating vacancies on 3.12% of the O sites, stress-free", "wanted": "its permittivity, stiffness and piezoelectric constants", "series": ["Fluorite oxides with 2 Mg on cation sites and 2 anion vacancies, in a cell of 32 formula units, stress-free: the host changes", "Hf0.25Zr0.75O2 with 2 X on cation sites and 2 anion vacancies, in a cell of 32 formula units, stress-free: the element X changes", "Hf0.25Zr0.75O2 with n Mg on cation sites and n anion vacancies, in a cell of 32 formula units, stress-free: the number n changes"], "method": "Plane-wave PAW DFT in our DFT code, at 0 K, in a neutral periodic cell of 32 formula units, Zr23Hf7Mg2O62, with a smooth cutoff centred at 570 eV (510 in HSE06). Structures were searched with the learned potential PET-MAD, and relaxed on the forces of r²SCAN+rVV10. The cations are in one fixed quasi-random arrangement. Vacancies and guest anions are on the lowest sites that a search of each stress-free phase found. The search for the tetragonal phase leans against forms in which Hf and Zr lose their eighth bond, so such a form can lie lower. The cell's edges are relaxed and its angles held, but for the monoclinic one. Values in r²SCAN, PBEsol, LDA and HSE06 are each relaxed again in that functional, on its own lattice. Gaps are between the last filled and the first empty level on four k-points that include Γ, after a search for lower electronic states. Optical permittivities and Born charges are by perturbation theory, on k-points that our DFT code refines. The ions' harmonic response, the stiffness and the Berry phases are by finite differences on the k-point (¼, ¼, ¼), and in HSE06 on those four points.", "definitions": "Permittivities are relative and at fixed strain, stiffnesses are at fixed field, and piezoelectric constants are the proper ones. All are those of one domain, with no part from moving walls, hopping defects or a change of phase. Axes 1, 2 and 3 are x, y and z, which lie along or near each cell's a, b and c. In the polar phase a is the long axis, and c points along the polarisation as counted from the fluorite structure. The tetragonal phase has a cell like the fluorite's, and its fourfold axis is that of its largest shift, which is usually a. d33f is along c, with the plane across it clamped. A mean is a third of the trace. The effective polar frequency is that at which one vibration with all the Born charges' strength would give the ions' part of the permittivity. The shifts are means along axis 3, for a field or a strain along it, and linearity is tested only there. Coordinations are Hoppe's effective ones.", "known_errors": ["Mean errors of r²SCAN+rVV10 against measurements at room temperature, with marks that were set beforehand: monoclinic and polar fluorites' static permittivity, 17% on 4 values (mark 25%); bulk yttria-stabilised zirconia's static permittivity, 21% on 4 values (mark 20%) and 44% on 1 change with doping, which misses; doped tetragonal and cubic films' static permittivity, 41% on 6 values (mark 25%), which misses; yttria-stabilised zirconia's optical permittivity, 9% on 1 value (mark 10%).", "For HfO2 and its alloys alone, the sizes were off by these amounts: static permittivity −31 to +145% (8 values).", "For ZrO2 and its alloys alone, the sizes were off by these amounts: static permittivity −11 to +27% (6 values); optical permittivity +9% (1 value).", "Laboratories differ by up to about half on these permittivities. Stiffnesses, piezoelectric constants, strained films and uncompensated vacancies weren't checked against measurements.", "Against denser k-meshes, in one or two doped cells, the semilocal permittivities, stiffnesses and e33 moved by 0.2% at most, and the shears' e by under 2%, but the one k-point splits tetragonal HfO2's two equal principal values by up to 6%.", "In 16 polar cells VASP, along our DFT code's patterns of shifts, differed on average by 2.9% in the ions' part of ε33, 3.7% in e33 and 0.6% in C33.", "In 3 doped hafnias, the standard deviation between two or three quasi-random arrangements was 0 to 2% in the monoclinic phase's mean static permittivity, 1 to 5% in the polar one's, 18 to 39% in the tetragonal one's and 7 to 43% in e33.", "In 5 doped zirconias, the standard deviation between two or three quasi-random arrangements was 0 to 1% in the monoclinic phase's mean static permittivity, 1 to 10% in the polar one's, 2 to 7% in the tetragonal one's and 3 to 32% in e33."], "doubts": ["Some of these results are doubtful; see the notes after them."], "phases": {"polar orthorhombic (Pca2₁)": {"mean_static_permittivity": {"r²SCAN+rVV10": 24.4, "r²SCAN": 24.8, "PBEsol": 25.6, "LDA": 24.7, "HSE06": 23.7}, "static_permittivity_11_22_33": {"r²SCAN+rVV10": [20.3, 24.8, 28.0], "r²SCAN": [20.8, 25.6, 28.1], "PBEsol": [21.5, 26.6, 28.6], "LDA": [20.5, 25.1, 28.4], "HSE06": [20.0, 24.5, 26.8]}, "mean_optical_permittivity": {"r²SCAN+rVV10": 4.83, "r²SCAN": 4.81, "PBEsol": 5.26, "LDA": 5.25, "HSE06": 4.48}, "e33_C_per_m2": {"r²SCAN+rVV10": -0.77, "r²SCAN": -0.68, "PBEsol": -0.75, "LDA": -0.82, "HSE06": -0.66}, "e31_C_per_m2": {"r²SCAN+rVV10": -0.55, "r²SCAN": -0.9, "PBEsol": -0.56, "LDA": 0.09, "HSE06": -0.98}, "e32_C_per_m2": {"r²SCAN+rVV10": -1.2, "r²SCAN": -1.2, "PBEsol": -1.13, "LDA": -1.05, "HSE06": -1.14}, "e15_C_per_m2": {"r²SCAN+rVV10": 0.01, "r²SCAN": -0.05, "PBEsol": 0.0, "LDA": 0.13, "HSE06": -0.07}, "e24_C_per_m2": {"r²SCAN+rVV10": 0.73, "r²SCAN": 0.69, "PBEsol": 0.75, "LDA": 0.84, "HSE06": 0.61}, "d33_pm_per_V": {"r²SCAN+rVV10": -1.0, "r²SCAN": -0.5, "PBEsol": -1.0, "LDA": -1.7, "HSE06": -0.5}, "d31_pm_per_V": {"r²SCAN+rVV10": -0.1, "r²SCAN": -1.5, "PBEsol": -0.2, "LDA": 2.3, "HSE06": -1.9}, "d32_pm_per_V": {"r²SCAN+rVV10": -2.8, "r²SCAN": -2.4, "PBEsol": -2.7, "LDA": -3.0, "HSE06": -2.1}, "d15_pm_per_V": {"r²SCAN+rVV10": 0.3, "r²SCAN": -0.7, "PBEsol": 0.1, "LDA": 1.9, "HSE06": -1.0}, "d24_pm_per_V": {"r²SCAN+rVV10": 10.0, "r²SCAN": 9.5, "PBEsol": 10.9, "LDA": 12.1, "HSE06": 8.0}, "d33f_pm_per_V": {"r²SCAN+rVV10": -1.96, "r²SCAN": -1.74, "PBEsol": -2.01, "LDA": -2.07, "HSE06": -1.67}, "C11_C22_C33_GPa": {"r²SCAN+rVV10": [346, 381, 388], "r²SCAN": [333, 377, 386], "PBEsol": [334, 364, 372], "LDA": [353, 386, 389], "HSE06": [333, 387, 396]}, "C23_C13_C12_GPa": {"r²SCAN+rVV10": [131, 106, 140], "r²SCAN": [128, 100, 131], "PBEsol": [127, 106, 136], "LDA": [137, 118, 152], "HSE06": [129, 97, 129]}, "C44_C55_C66_GPa": {"r²SCAN+rVV10": [73, 75, 101], "r²SCAN": [73, 71, 98], "PBEsol": [69, 71, 96], "LDA": [71, 76, 101], "HSE06": [76, 71, 99]}, "Hill_bulk_and_shear_moduli_GPa": {"r²SCAN+rVV10": [207, 96], "r²SCAN": [201, 94], "PBEsol": [200, 91], "LDA": [215, 95], "HSE06": [202, 97]}, "gap_eV": {"r²SCAN+rVV10": 4.17, "r²SCAN": 4.2, "PBEsol": 3.71, "LDA": 3.71, "HSE06": 5.36}, "lattice_constants_A": {"r²SCAN+rVV10": [5.228, 5.056, 5.089], "r²SCAN": [5.245, 5.067, 5.102], "PBEsol": [5.219, 5.049, 5.08], "LDA": [5.172, 5.012, 5.04], "HSE06": [5.232, 5.057, 5.09]}, "what_explains_them_in_r²SCAN+rVV10": {"volume_per_cation_site_A3": 33.63, "density_g_per_cm3": 6.771, "by_element": {"Mg": {"coordination": 5.2, "bond_A": 2.083, "bader_charge_e": 1.77, "mean_born_charge_e": 2.28, "shift_against_O_pm_per_MV_per_cm": 0.98, "shift_against_O_pm_per_percent_of_strain": -0.96}, "Zr": {"coordination": 6.6, "bond_A": 2.137, "bader_charge_e": 2.68, "mean_born_charge_e": 5.29, "shift_against_O_pm_per_MV_per_cm": 1.02, "shift_against_O_pm_per_percent_of_strain": -0.66}, "Hf": {"coordination": 6.7, "bond_A": 2.132, "bader_charge_e": 2.73, "mean_born_charge_e": 5.2, "shift_against_O_pm_per_MV_per_cm": 0.89, "shift_against_O_pm_per_percent_of_strain": -0.66}, "O": {"coordination": 3.4, "bond_A": 2.133, "bader_charge_e": -1.36, "mean_born_charge_e": -2.62}}, "largest_shear_stress_that_the_held_shape_leaves_GPa": 1.2, "anions'_mean_polar_shift_A": 0.243, "vacancies'_and_guest_anions'_sites": [{"what": "anion vacancy", "bonded_sites": ["Mg", "Zr", "Zr"], "nearest_dopant_A": 2.2, "nearest_vacancy_A": 3.0}, {"what": "anion vacancy", "bonded_sites": ["Mg", "Zr", "Zr"], "nearest_dopant_A": 2.0, "nearest_vacancy_A": 3.0}], "effective_polar_frequency_per_cm": 297, "ions'_part_of_the_permittivity_33": {"linear": 23.2, "between fields of ±1 MV/cm": 23.3}, "with_the_ions_clamped": {"e33_C_per_m2": 0.54, "C33_GPa": 431}, "ions'_part_of_e33_C_per_m2": {"linear": -1.31, "between strains of ±0.5%": -1.32}}}, "tetragonal (P4₂/nmc)": {"mean_static_permittivity": {"r²SCAN+rVV10": 39.1, "r²SCAN": 31.9, "PBEsol": 43.6, "LDA": 37.9, "HSE06": 30.5}, "static_permittivity's_principal_values": {"r²SCAN+rVV10": [20.5, 38.9, 58.0], "r²SCAN": [20.9, 34.2, 40.7], "PBEsol": [22.0, 42.0, 66.8], "LDA": [22.4, 43.3, 48.0], "HSE06": [20.4, 31.9, 39.2]}, "mean_optical_permittivity": {"r²SCAN+rVV10": 4.87, "r²SCAN": 4.83, "PBEsol": 5.3, "LDA": 5.32, "HSE06": 4.51}, "Hill_bulk_and_shear_moduli_GPa": {"r²SCAN+rVV10": [188, 68]}, "gap_eV": {"r²SCAN+rVV10": 4.6, "r²SCAN": 4.56, "PBEsol": 4.1, "LDA": 4.05, "HSE06": 5.73}, "lattice_constants_A": {"r²SCAN+rVV10": [5.157, 5.078, 5.072], "r²SCAN": [5.179, 5.097, 5.093], "PBEsol": [5.143, 5.07, 5.064], "LDA": [5.086, 5.028, 5.023], "HSE06": [5.163, 5.085, 5.083]}, "share_of_Hf_and_Zr_with_eight_bonds_of_those_that_vacancies_allow": {"r²SCAN+rVV10": 0.8, "r²SCAN": 0.53, "PBEsol": 0.8, "LDA": 0.98, "HSE06": 0.53}, "what_explains_them_in_r²SCAN+rVV10": {"volume_per_cation_site_A3": 33.21, "density_g_per_cm3": 6.857, "by_element": {"Mg": {"coordination": 5.0, "bond_A": 2.065, "bader_charge_e": 1.77, "mean_born_charge_e": 2.26, "shift_against_O_pm_per_MV_per_cm": 0.95}, "Zr": {"coordination": 6.7, "bond_A": 2.151, "bader_charge_e": 2.69, "mean_born_charge_e": 5.33, "shift_against_O_pm_per_MV_per_cm": 1.82}, "Hf": {"coordination": 6.6, "bond_A": 2.133, "bader_charge_e": 2.73, "mean_born_charge_e": 5.23, "shift_against_O_pm_per_MV_per_cm": 1.34}, "O": {"coordination": 3.4, "bond_A": 2.144, "bader_charge_e": -1.36, "mean_born_charge_e": -2.64}}, "largest_shear_stress_that_the_held_shape_leaves_GPa": 1.1, "anions'_mean_tetragonal_shift_along_a_b_c_A": [0.24, 0.0, 0.02], "vacancies'_and_guest_anions'_sites": [{"what": "anion vacancy", "bonded_sites": ["Hf", "Mg", "Zr", "Zr"], "nearest_dopant_A": 2.1, "nearest_vacancy_A": 5.7}, {"what": "anion vacancy", "bonded_sites": ["Mg", "Zr", "Zr", "Zr"], "nearest_dopant_A": 2.1, "nearest_vacancy_A": 5.7}], "effective_polar_frequency_per_cm": 225, "ions'_part_of_the_permittivity_33": {"linear": 40.5, "between fields of ±1 MV/cm": 40.6}}}, "monoclinic (P2₁/c)": {"mean_static_permittivity": {"r²SCAN+rVV10": 18.2, "r²SCAN": 18.6, "PBEsol": 19.1, "LDA": 18.1, "HSE06": 18.0}, "static_permittivity's_principal_values": {"r²SCAN+rVV10": [15.8, 19.0, 19.9], "r²SCAN": [16.2, 19.4, 20.3], "PBEsol": [16.5, 19.9, 20.9], "LDA": [15.6, 18.8, 19.8], "HSE06": [15.8, 18.7, 19.5]}, "mean_optical_permittivity": {"r²SCAN+rVV10": 4.66, "r²SCAN": 4.63, "PBEsol": 5.05, "LDA": 5.05, "HSE06": 4.33}, "Hill_bulk_and_shear_moduli_GPa": {"r²SCAN+rVV10": [200, 91]}, "gap_eV": {"r²SCAN+rVV10": 4.03, "r²SCAN": 4.07, "PBEsol": 3.58, "LDA": 3.54, "HSE06": 5.21}, "lattice_constants_A": {"r²SCAN+rVV10": [5.3, 5.133, 5.174], "r²SCAN": [5.317, 5.148, 5.183], "PBEsol": [5.291, 5.128, 5.17], "LDA": [5.244, 5.087, 5.133], "HSE06": [5.306, 5.145, 5.167]}, "what_explains_them_in_r²SCAN+rVV10": {"angles_deg": [90.0, 90.0, 99.2], "volume_per_cation_site_A3": 34.74, "density_g_per_cm3": 6.555, "by_element": {"Mg": {"coordination": 5.7, "bond_A": 2.11, "bader_charge_e": 1.77, "mean_born_charge_e": 2.25, "shift_against_O_pm_per_MV_per_cm": 0.57}, "Zr": {"coordination": 6.5, "bond_A": 2.134, "bader_charge_e": 2.68, "mean_born_charge_e": 5.2, "shift_against_O_pm_per_MV_per_cm": 0.54}, "Hf": {"coordination": 6.6, "bond_A": 2.122, "bader_charge_e": 2.72, "mean_born_charge_e": 5.13, "shift_against_O_pm_per_MV_per_cm": 0.55}, "O": {"coordination": 3.4, "bond_A": 2.131, "bader_charge_e": -1.36, "mean_born_charge_e": -2.58}}, "largest_shear_stress_that_the_held_shape_leaves_GPa": 0.3, "vacancies'_and_guest_anions'_sites": [{"what": "anion vacancy", "bonded_sites": ["Mg", "Zr", "Zr"], "nearest_dopant_A": 2.0, "nearest_vacancy_A": 6.2}, {"what": "anion vacancy", "bonded_sites": ["Hf", "Mg", "Zr"], "nearest_dopant_A": 2.0, "nearest_vacancy_A": 6.2}], "effective_polar_frequency_per_cm": 349, "ions'_part_of_the_permittivity_33": {"linear": 14.2, "between fields of ±1 MV/cm": 14.3}}}}, "changes": {"from": "Hf0.25Zr0.75O2, stress-free", "the polar phase's mean static permittivity": {"r²SCAN+rVV10": 0.5, "r²SCAN": 0.1, "PBEsol": 0.3, "LDA": 1.1, "HSE06": 0.0, "methods_agree_on_the_sign": "too close to tell"}, "the polar phase's e33, in C/m²": {"r²SCAN+rVV10": 0.82, "r²SCAN": 0.75, "PBEsol": 0.75, "LDA": 0.87, "HSE06": 0.72, "methods_agree_on_the_sign": "yes"}, "the polar phase's d33 with its plane clamped, in pm/V": {"r²SCAN+rVV10": 2.19, "r²SCAN": 1.95, "PBEsol": 2.04, "LDA": 2.38, "HSE06": 1.76, "methods_agree_on_the_sign": "yes"}, "the tetragonal phase's mean static permittivity": {"r²SCAN+rVV10": -14.4, "r²SCAN": -33.3, "PBEsol": -13.0, "LDA": -4.9, "HSE06": -26.4, "methods_agree_on_the_sign": "yes"}, "the monoclinic phase's mean static permittivity": {"r²SCAN+rVV10": -0.9, "r²SCAN": -0.9, "PBEsol": -0.9, "LDA": -0.9, "HSE06": -0.7, "methods_agree_on_the_sign": "yes"}}, "r²SCAN+rVV10_structure_of_the_polar_phase": {"cell_A": [[10.456, 0.0, 0.0], [0.0, 10.112, 0.0], [0.0, 0.0, 10.177]], "fractional_positions": {"Mg": "0.9794 0.9586 0.0101; 0.7621 0.5072 0.7343", "Zr": "0.9840 0.9916 0.5057; 0.0099 0.7583 0.7553; 0.9817 0.4881 0.9951; 0.9821 0.4992 0.5001; 0.0228 0.2779 0.7403; 0.0066 0.2625 0.2634; 0.7485 0.9838 0.7445; 0.7694 0.9917 0.2449; 0.7341 0.7544 0.9943; 0.7329 0.7567 0.4958; 0.7650 0.4935 0.2507; 0.7432 0.2557 0.0041; 0.4814 0.9908 0.0040; 0.4818 0.9913 0.5009; 0.4859 0.4906 0.4997; 0.5240 0.2640 0.7530; 0.5195 0.2568 0.2532; 0.2586 0.9892 0.7587; 0.2333 0.7597 0.5035; 0.2700 0.4997 0.7489; 0.2652 0.4925 0.2429; 0.2524 0.2582 0.9855; 0.2387 0.2564 0.4959", "Hf": "0.0151 0.7590 0.2511; 0.7364 0.2629 0.5099; 0.5152 0.7545 0.7493; 0.5158 0.7590 0.2489; 0.4927 0.4901 0.0002; 0.2619 0.9874 0.2543; 0.2305 0.7586 0.0018", "O": "0.8622 0.8801 0.8720; 0.8786 0.8564 0.6243; 0.8667 0.8598 0.3749; 0.8778 0.8391 0.1275; 0.9305 0.5894 0.8254; 0.8158 0.5935 0.5569; 0.9328 0.5909 0.3175; 0.8137 0.5841 0.0652; 0.8924 0.3205 0.8850; 0.8843 0.3646 0.6254; 0.8647 0.3562 0.3791; 0.8862 0.3607 0.1316; 0.8318 0.1043 0.6008; 0.9300 0.0942 0.3356; 0.8528 0.0993 0.0815; 0.6034 0.8968 0.8720; 0.6283 0.8909 0.6207; 0.6131 0.8949 0.3714; 0.6337 0.8937 0.1211; 0.6835 0.6706 0.8144; 0.5623 0.6612 0.5672; 0.6808 0.6613 0.3164; 0.5664 0.6597 0.0708; 0.6224 0.3884 0.8815; 0.6330 0.3940 0.6263; 0.6181 0.3919 0.3778; 0.6366 0.3911 0.1281; 0.6876 0.1514 0.8328; 0.5770 0.1508 0.5833; 0.6844 0.1557 0.3319; 0.5768 0.1502 0.0816; 0.3615 0.8566 0.8774; 0.3798 0.8583 0.6285; 0.3658 0.8545 0.3760; 0.3811 0.8550 0.1266; 0.4372 0.5900 0.8217; 0.3175 0.5914 0.5694; 0.4319 0.5889 0.3144; 0.3162 0.5851 0.0645; 0.3737 0.3617 0.8705; 0.3861 0.3540 0.6227; 0.3650 0.3573 0.3698; 0.3920 0.3543 0.1199; 0.4154 0.1064 0.8377; 0.3178 0.0932 0.5794; 0.4266 0.0936 0.3274; 0.3058 0.0905 0.0786; 0.1107 0.8876 0.8813; 0.1299 0.8972 0.6298; 0.1157 0.8928 0.3792; 0.1320 0.8908 0.1308; 0.1843 0.6632 0.8204; 0.0663 0.6630 0.5752; 0.1832 0.6571 0.3237; 0.0725 0.6468 0.0791; 0.1297 0.4018 0.8690; 0.1370 0.3975 0.6203; 0.1142 0.3953 0.3711; 0.1329 0.3526 0.1169; 0.1483 0.1460 0.8432; 0.0734 0.1601 0.5755; 0.1752 0.1544 0.3197"}}, "notes_on_the_results": {"doubts": ["In r²SCAN and HSE06 the tetragonal cell has distorted with the cell's own period, and only 53% of the Hf and Zr that could have eight bonds keep them. That can halve its permittivity. The other methods are in a less distorted form."]}, "run_times": ["one phase's search with PET-MAD, and its r²SCAN+rVV10 relaxations in our DFT code, 6 runs (94 atoms): 504 to 3,749 s each on 8 vCPUs (Intel Xeon).", "r²SCAN+rVV10 relaxations and responses to fields and strains, for 3 phases, in our DFT code (94 atoms): 2,331 s on 16 vCPUs (AMD EPYC).", "the phases relaxed again in r²SCAN, in our DFT code, with steps from PET-MAD (94 atoms): 169 s on 8 vCPUs (Intel Xeon).", "r²SCAN relaxations and responses to fields and strains, for 3 phases, in our DFT code (94 atoms): 3,838 s on 16 vCPUs (Intel Xeon).", "the phases relaxed again in PBEsol, in our DFT code, with steps from PET-MAD (94 atoms): 87 s on 8 vCPUs (AMD EPYC).", "PBEsol relaxations and responses to fields and strains, for 3 phases, in our DFT code (94 atoms): 1,286 s on 16 vCPUs (AMD EPYC).", "the phases relaxed again in LDA, in our DFT code, with steps from PET-MAD (94 atoms): 329 s on 8 vCPUs (Intel Xeon).", "LDA relaxations and responses to fields and strains, for 3 phases, in our DFT code (94 atoms): 1,737 s on 16 vCPUs (AMD EPYC).", "HSE06 relaxations and responses to fields and strains, for 3 phases, in our DFT code (94 atoms): 424 s on one H100."]}